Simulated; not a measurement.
{"material": "YCoSi2", "structure_type": "space group Cmcm", "space_group": "Cmcm (63)", "method": "Plane-wave PAW DFT, on a perfect, fully ordered crystal. r²SCAN, PBEsol and RPBE each relaxed it at 0 K within its space group, and searched its primitive cell for a lower electronic or magnetic state. Each keeps its own lattice. The main method is r²SCAN, whose lattice and moments any further method takes, with no such search. Spin–orbit coupling is left out unless it's named. Each film or square line is a flawless single crystal at 295 K, with the bulk's bands, and with walls that are assumed to scatter every electron diffusely. Grain boundaries, liners, surface states and confinement are left out, so the narrowest widths only show that model's limit. It's solved in the relaxation-time approximation, in which each state takes the transport time of the nearest patch of the Fermi surface in the bulk's full Boltzmann solution for scattering by phonons. A mean is over 192 evenly spread orientations, as for long grains in series.", "lab_check": "This model passed its lab check on elemental metals' films. With diffuse faces the main method differed from 16 measured rises in resistivity of thin single-crystal films, of 6 elemental metals and nearly all from one laboratory, by 39% on average (12 too low), where our limit for passing is 50%, and gave about half of the one magnet's. It differed from 12 less certain values by a factor of 1.5 on average. An earlier study of this model missed a stricter limit on more films. Lines are unchecked. No compound has a firm check.", "conventional_cell_by_method": {"r²SCAN": {"a_A": 4.0245, "b_A": 16.1672, "c_A": 3.9589}, "PBEsol": {"a_A": 3.9841, "b_A": 16.0713, "c_A": 3.9466}, "RPBE": {"a_A": 4.0646, "b_A": 16.3521, "c_A": 4.007}}, "primitive_cell_in_r²SCAN": {"vectors_A": [[2.0122, -8.0836, 0.0], [2.0122, 8.0836, 0.0], [0.0, 0.0, 3.9589]], "fractional_sites": [["Y", 0.8918, 0.1082, 0.25], ["Y", 0.1082, 0.8918, 0.75], ["Co", 0.6796, 0.3204, 0.25], ["Co", 0.3204, 0.6796, 0.75], ["Si", 0.5432, 0.4568, 0.25], ["Si", 0.4568, 0.5432, 0.75], ["Si", 0.2499, 0.7501, 0.25], ["Si", 0.7501, 0.2499, 0.75]]}, "largest_difference_from_a_fuller_solution_on_the_Cartesian_axes_at_5_to_20_nm_percent": {"r²SCAN": 2.6, "PBEsol": 1.6, "RPBE": 1.9, "r²SCAN with spin–orbit coupling": 3.1}, "widths_nm": [2, 3, 4, 5, 7, 10, 15, 20, 30, 50], "mean_resistivity_uohm_cm": {"r²SCAN": {"bulk": 36.7, "film": [82.2, 67.9, 60.4, 55.7, 50.2, 45.9, 42.6, 41.0, 39.5, 38.3], "line": [133.0, 101.0, 84.7, 74.8, 63.5, 55.0, 48.5, 45.3, 42.3, 40.0]}, "PBEsol": {"bulk": 35.5, "film": [79.3, 65.6, 58.4, 53.8, 48.5, 44.4, 41.3, 39.7, 38.2, 37.1], "line": [128.0, 97.4, 81.7, 72.2, 61.3, 53.2, 46.9, 43.9, 40.9, 38.7]}, "RPBE": {"bulk": 39.5, "film": [84.9, 70.6, 63.0, 58.3, 52.8, 48.6, 45.4, 43.8, 42.3, 41.1], "line": [135.0, 103.0, 86.9, 77.2, 65.9, 57.6, 51.1, 48.0, 45.0, 42.7]}, "r²SCAN with spin–orbit coupling": {"bulk": 37.5, "film": [83.6, 69.2, 61.5, 56.8, 51.2, 46.9, 43.5, 41.9, 40.4, 39.2], "line": [135.0, 103.0, 86.1, 76.1, 64.6, 56.0, 49.5, 46.3, 43.2, 40.8]}}, "least_and_most_of_the_orientations_tried_in_r²SCAN_uohm_cm": {"film": {"5 nm": [19.2, 119.0], "10 nm": [17.4, 95.5], "20 nm": [16.5, 84.3]}, "line": {"5 nm": [26.2, 162.0], "10 nm": [21.0, 116.0], "20 nm": [18.3, 94.0]}}, "by_top_face_in_r²SCAN_uohm_cm": {"(001), with the current along [100]": {"film": {"5 nm": 34.9, "10 nm": 27.3, "20 nm": 23.4}, "line": {"5 nm": 40.5, "10 nm": 29.9, "20 nm": 24.7}}, "(001), with the current at right angles to [100]": {"film": {"5 nm": 117.0, "10 nm": 95.5, "20 nm": 84.3}, "line": {"5 nm": 160.0, "10 nm": 115.0, "20 nm": 93.3}}, "(100), with the current along [001]": {"film": {"5 nm": 22.9, "10 nm": 19.4, "20 nm": 17.5}, "line": {"5 nm": 26.2, "10 nm": 21.0, "20 nm": 18.3}}, "(100), with the current at right angles to [001]": {"film": {"5 nm": 113.0, "10 nm": 93.5, "20 nm": 83.4}, "line": {"5 nm": 160.0, "10 nm": 115.0, "20 nm": 93.3}}, "(010), with the current along [001]": {"film": {"5 nm": 19.2, "10 nm": 17.4, "20 nm": 16.5}, "line": {"5 nm": 26.2, "10 nm": 21.0, "20 nm": 18.3}}, "(010), with the current at right angles to [001]": {"film": {"5 nm": 25.7, "10 nm": 22.7, "20 nm": 21.4}, "line": {"5 nm": 40.5, "10 nm": 29.8, "20 nm": 24.7}}, "(110), with the current along [001]": {"film": {"5 nm": 22.8, "10 nm": 19.4, "20 nm": 17.5}, "line": {"5 nm": 26.2, "10 nm": 21.1, "20 nm": 18.3}}, "(110), with the current at right angles to [001]": {"film": {"5 nm": 109.0, "10 nm": 89.7, "20 nm": 79.9}, "line": {"5 nm": 152.0, "10 nm": 110.0, "20 nm": 89.3}}, "(101), with the current along [10-1]": {"film": {"5 nm": 28.3, "10 nm": 23.0, "20 nm": 20.3}, "line": {"5 nm": 33.1, "10 nm": 25.2, "20 nm": 21.4}}, "(101), with the current at right angles to [10-1]": {"film": {"5 nm": 119.0, "10 nm": 95.4, "20 nm": 84.2}, "line": {"5 nm": 162.0, "10 nm": 116.0, "20 nm": 94.0}}, "(011), with the current along [100]": {"film": {"5 nm": 34.5, "10 nm": 27.1, "20 nm": 23.4}, "line": {"5 nm": 40.6, "10 nm": 30.0, "20 nm": 24.7}}, "(011), with the current at right angles to [100]": {"film": {"5 nm": 113.0, "10 nm": 91.3, "20 nm": 80.5}, "line": {"5 nm": 153.0, "10 nm": 110.0, "20 nm": 89.1}}, "(111), with the current along [10-1]": {"film": {"5 nm": 28.2, "10 nm": 22.9, "20 nm": 20.3}, "line": {"5 nm": 33.2, "10 nm": 25.3, "20 nm": 21.4}}, "(111), with the current at right angles to [10-1]": {"film": {"5 nm": 115.0, "10 nm": 92.9, "20 nm": 82.1}, "line": {"5 nm": 158.0, "10 nm": 113.0, "20 nm": 91.8}}}, "mean_resistivity_of_a_10_nm_line": {"range_across_methods_as_percent_of_their_mean": 7.9, "over_copper's_in_the_same_functional": {"r²SCAN": 6.77, "PBEsol": 6.62, "RPBE": 6.63, "r²SCAN with spin–orbit coupling": 6.9}}, "mean_resistivity_of_a_5_nm_line": {"range_across_methods_as_percent_of_their_mean": 6.6, "over_copper's_in_the_same_functional": {"r²SCAN": 5.16, "PBEsol": 5.03, "RPBE": 5.0, "r²SCAN with spin–orbit coupling": 5.24}}, "run_times": ["r²SCAN relaxation of the crystal, with a search for lower electronic states, in the DFT code (8 atoms): 385 s on 32 vCPUs (Intel Xeon).", "PBEsol relaxation of the crystal, with a search for lower electronic states, in the DFT code (8 atoms): 289 s on 32 vCPUs (AMD EPYC).", "RPBE relaxation of the crystal, with a search for lower electronic states, in the DFT code (8 atoms): 99 s on 32 vCPUs (AMD EPYC).", "r²SCAN phonons and phonon-limited resistivity, in the DFT code (8 atoms): 5,105 s on 32 vCPUs (Intel Xeon).", "PBEsol phonons and phonon-limited resistivity, in the DFT code (8 atoms): 159 s on one H100.", "RPBE phonons and phonon-limited resistivity, in the DFT code (8 atoms): 3,477 s on 32 vCPUs (Intel Xeon).", "phonons and phonon-limited resistivity in the DFT code, with no result as it passed its time limit: 43,204 s on 32 vCPUs (Intel Xeon).", "r²SCAN with spin–orbit coupling phonons and phonon-limited resistivity, in the DFT code (8 atoms): 2,288 s on one H100."]}